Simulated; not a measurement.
{"subject": "Diffusion of Ti along the Σ27 (115)[1-10] symmetric tilt boundary of Cu (fcc)", "series": ["Solutes and the host's own atoms diffusing along the Σ27 (115)[1-10] symmetric tilt boundary of Cu (fcc), in which the moving element changes", "Diffusion of Ti along grain boundaries of Cu (fcc), in which the boundary changes", "Diffusion of Ti along the Σ27 (115)[1-10] symmetric tilt boundary of metals, in which the host changes"], "method": "Plane-wave PAW r²SCAN, at a cutoff of 450 eV, with no spin–orbit coupling, zero-point energy, tunnelling or entropy. The periodic cell has 216 sites and one defect, 7.6 Å from its images. Its size is fixed, as are the atoms at its second boundary, 12.5 Å away. The perfect crystal's cell has 108 sites, and meshes that are about as dense. A learned potential proposed the defect's forms and the hops between them, some of several atoms at once, within about 4.5 Å of the boundary. An optimiser of ours then relaxed on r²SCAN's forces the forms that might be lowest, and the forms and saddles of the lowest routes, aiming at 0.03 eV/Å, on 3 k-points and with a Gaussian smearing of 0.25 eV. It passed by those of the host's hops that the potential, corrected by the case's DFT results, put about 0.3 eV or more under their route's top. Hops in which atoms pass from site to site in a ring round the cell were left out. Each relaxed hop was traced from end to end, in steps that move no atom by more than about 1 Å, so a short one may have no points but its ends and its top. No frequencies were calculated. Each energy is a single point on 24 k-points, with a search for lower electronic states, extrapolated from a smearing of 0.15 eV. There the program solves a few k-points and interpolates to the rest, and the search's trials take a coarser mesh. The other methods are such single points on r²SCAN's deciding structures, on 24 k-points, scaled to their own volume of Cu: PBEsol (360 eV, lengths × 0.9964) and RPBE (360 eV, lengths × 1.0269). Lengths, charges and moments are r²SCAN's. A route is a chain of hops that carries Ti on without end, at least partly along the named direction, and its migration barrier is its highest point over that defect's lowest form. A guest and its vacancy or extra atom travel together, within about half the cell's width, so routes on which they part are left out. Each activation energy counts from the lowest state in its own cell, so where the boundary binds the mover it can have a higher one than the crystal and still carry more. An activation energy adds the cost of forming that defect from the lowest state of Ti in the same cell, with the host's atoms taken from or given to the perfect crystal.", "known_errors": "In random cases without a gap, a second search, twice as hard and on another potential, changed the easiest direction's value by 0.03 eV on average (2% of the mean value), and by over 0.1 eV in 4 of 32, and the other direction's by 0.02 eV on average (1% of the mean value), and by over 0.1 eV in 3 of 32. In tests, mostly of metals' grain boundaries, a new search in a cell of about twice the area changed the easiest direction's value by 0.15 eV on average (8% of the mean value), and by over 0.1 eV in 7 of 12, and the other direction's by 0.13 eV on average (6% of the mean value), and by over 0.1 eV in 3 of 11. One ordered boundary or interface at 0 K isn't a real one, which is more disordered and has many routes.", "lab_check": "This sort missed its lab check, of activation energies in metals. Differences between guests in one metal were off by 0.41 eV, or 148% of their measured size. Differences between metals' self-diffusion were off by 0.50 eV, or 54% of their measured size. Most guests' measurements are of the triple product, which includes segregation, and were compared with the route's top over the guest in the perfect crystal. The median of three of our higher-energy boundaries stood for a polycrystal. Each was taken in its easiest direction, though a real polycrystal needs the harder ones too.", "clean_boundary": {"method": "r²SCAN", "crystal": "fcc", "sigma": 27, "disorientation_deg": 31.59, "energy_J_m2": 0.767, "excess_volume_A": 0.1, "work_of_separation_J_m2": 3.08, "roomiest_hole_radius_A": 1.9, "roomiest_hole_radius_in_the_bulk_A": 1.79, "repeat_in_coincidence_cells": 2, "found_by": "A search of 4,129 trials on interatomic potentials, ranked by the learned PET-MAD, varied the grains' slide, the boundary's number of atoms and its repeat, at the crystal's composition. r²SCAN relaxed the lowest candidates, and this is the lowest of those that ended soundly, or the simplest that ties with it. Another form lies within 3% of its energy."}, "doubts": ["Some of these results are doubtful; see the notes after them."], "in_the_perfect_crystal": [{"defect": "Ti on a site", "searched": {"PET-MAD": {"starts": 5, "forms": 1}, "r²SCAN": {"forms": 1}}, "forms": [{"form": "A", "Ti": {"neighbours_A": {"Cu": [2.57, 2.57, 2.57, 2.57, 2.57, 2.57, 2.57, 2.57, 2.57, 2.57, 2.57, 2.58]}, "next_atom_beyond_those_A": 3.57, "Voronoi_volume_A3": 12.0, "from_the_nearest_Cu_site_A": 0.0, "Bader_charge_e": 1.39, "moment_muB": 0.0}, "over_the_lowest_form_eV": {"r²SCAN": 0.0}}], "lowest_form_over_the_lowest_state_of_Ti_here_eV": {"r²SCAN": 0.0, "PBEsol": 0.0, "RPBE": 0.0}}, {"defect": "Ti in place of Cu, with one Cu vacancy", "searched": {"PET-MAD": {"starts": 20, "forms": 7, "paths": 17}, "r²SCAN": {"forms": 7, "paths": 2, "further_tops_looked_at": 5}}, "forms": [{"form": "A", "Ti": {"neighbours_A": {"Cu": [2.57, 2.57, 2.57, 2.57, 2.57, 2.57, 2.57, 2.57, 2.58, 2.58, 2.58, 2.58]}, "next_atom_beyond_those_A": 3.56, "Voronoi_volume_A3": 12.1, "from_the_nearest_Cu_site_A": 0.0, "Bader_charge_e": 1.39, "moment_muB": 0.0}, "emptiest_Cu_site_before_it_was_emptied": {"neighbours_A": {"Cu": [2.53, 2.53, 2.53, 2.53, 2.53, 2.53, 2.53, 2.53, 2.53, 2.53, 2.53, 2.53]}, "next_atom_beyond_those_A": 3.58, "Voronoi_volume_A3": 11.4}, "nearest_atom_to_that_site_now_A": 2.48, "Ti_to_that_A": 6.69, "over_the_lowest_form_eV": {"r²SCAN": 0.0}}, {"form": "B", "Ti": {"neighbours_A": {"Cu": [2.52, 2.53, 2.53, 2.53, 2.56, 2.56, 2.63, 2.63, 2.63, 2.63, 2.67]}, "next_atom_beyond_those_A": 3.39, "Voronoi_volume_A3": 13.3, "from_the_nearest_Cu_site_A": 0.17, "Bader_charge_e": 1.39, "moment_muB": 0.0}, "emptiest_Cu_site_before_it_was_emptied": {"neighbours_A": {"Cu": [2.53, 2.53, 2.53, 2.53, 2.53, 2.53, 2.53, 2.53, 2.53, 2.53, 2.53, 2.53]}, "next_atom_beyond_those_A": 3.58, "Voronoi_volume_A3": 11.4}, "nearest_atom_to_that_site_now_A": 2.36, "Ti_to_that_A": 2.36, "over_the_lowest_form_eV": {"r²SCAN": 0.01}}, {"form": "C", "Ti": {"neighbours_A": {"Cu": [2.57, 2.57, 2.57, 2.57, 2.57, 2.57, 2.57, 2.57, 2.57, 2.57, 2.58, 2.58]}, "next_atom_beyond_those_A": 3.56, "Voronoi_volume_A3": 12.0, "from_the_nearest_Cu_site_A": 0.0, "Bader_charge_e": 1.38, "moment_muB": 0.0}, "emptiest_Cu_site_before_it_was_emptied": {"neighbours_A": {"Cu": [2.53, 2.53, 2.53, 2.53, 2.53, 2.53, 2.53, 2.53, 2.53, 2.53, 2.53, 2.53]}, "next_atom_beyond_those_A": 3.58, "Voronoi_volume_A3": 11.4}, "nearest_atom_to_that_site_now_A": 2.49, "Ti_to_that_A": 5.65, "over_the_lowest_form_eV": {"r²SCAN": 0.05}}, {"form": "D", "Ti": {"neighbours_A": {"Cu": [2.56, 2.56, 2.57, 2.57, 2.57, 2.57, 2.57, 2.57, 2.57, 2.57, 2.57, 2.57]}, "next_atom_beyond_those_A": 3.56, "Voronoi_volume_A3": 12.0, "from_the_nearest_Cu_site_A": 0.01, "Bader_charge_e": 1.38, "moment_muB": 0.0}, "emptiest_Cu_site_before_it_was_emptied": {"neighbours_A": {"Cu": [2.53, 2.53, 2.53, 2.53, 2.53, 2.53, 2.53, 2.53, 2.53, 2.53, 2.53, 2.53]}, "next_atom_beyond_those_A": 3.58, "Voronoi_volume_A3": 11.4}, "nearest_atom_to_that_site_now_A": 2.49, "Ti_to_that_A": 3.58, "over_the_lowest_form_eV": {"r²SCAN": 0.07}}], "lowest_form_over_the_lowest_state_of_Ti_here_eV": {"r²SCAN": 1.14, "PBEsol": 1.23, "RPBE": 0.98}, "main_hops": [{"hop": 1, "between_forms": ["B", "B"], "atoms_that_move_A": [["Ti", 2.19]], "Ti_at_the_top": {"neighbours_A": {"Cu": [2.41, 2.41, 2.41, 2.41, 2.75, 2.75, 2.75, 2.76]}, "next_atom_beyond_those_A": 3.28, "Voronoi_volume_A3": 14.9, "Bader_charge_e": 1.4, "moment_muB": 0.33}, "top_over_its_two_ends_eV": {"r²SCAN": [0.57, 0.57]}, "top_over_the_lowest_form_eV": {"r²SCAN": 0.57}}, {"hop": 2, "between_forms": ["D", "B"], "atoms_that_move_A": [["Cu", 2.42]], "Cu_at_the_top": {"neighbours_A": {"Cu": [2.33, 2.33, 2.35, 2.35, 2.67, 2.74, 2.76], "Ti": [2.69]}, "next_atom_beyond_those_A": 3.25, "Voronoi_volume_A3": 14.4, "Bader_charge_e": -0.02, "moment_muB": 0.0}, "top_over_its_two_ends_eV": {"r²SCAN": [0.67, 0.73]}, "top_over_the_lowest_form_eV": {"r²SCAN": 0.74}}], "lowest_route_in_any_direction": {"hops_in_a_repeat": 5, "repeat_A": 2.53, "highest_hop": 2, "migration_barrier_eV": {"r²SCAN": 0.74, "PBEsol": 0.74, "RPBE": 0.63}}}, {"defect": "Ti as an interstitial, or on a site beside an interstitial Cu atom", "not_calculated": "The learned potential put this defect's forms, and any routes that it found, over 1 eV above another's."}], "at_the_boundary": [{"defect": "Ti on a site", "searched": {"PET-MAD": {"starts": 29, "forms": 13}, "r²SCAN": {"forms": 1}}, "forms": [{"form": "A", "Ti": {"height_A": 2.97, "neighbours_A": {"Cu": [2.55, 2.55, 2.65, 2.65, 2.66, 2.69, 2.69, 2.7, 2.7, 2.7, 2.71, 2.74, 2.82]}, "next_atom_beyond_those_A": 3.63, "Voronoi_volume_A3": 13.2, "from_the_nearest_Cu_site_A": 0.04, "Bader_charge_e": 1.41, "moment_muB": 0.0}, "over_the_lowest_form_eV": {"r²SCAN": 0.0}}], "lowest_form_over_the_lowest_state_of_Ti_here_eV": {"r²SCAN": 0.0, "PBEsol": 0.0, "RPBE": 0.0}}, {"defect": "Ti in place of Cu, with one Cu vacancy", "searched": {"PET-MAD": {"starts": 292, "forms": 264, "paths": 464}, "r²SCAN": {"forms": 28, "paths": 21, "further_tops_looked_at": 6}}, "forms": [{"form": "A", "Ti": {"height_A": 2.94, "neighbours_A": {"Cu": [2.55, 2.56, 2.65, 2.66, 2.67, 2.67, 2.71, 2.71, 2.72, 2.72, 2.72, 2.74, 2.8]}, "next_atom_beyond_those_A": 3.6, "Voronoi_volume_A3": 13.3, "from_the_nearest_Cu_site_A": 0.07, "Bader_charge_e": 1.41, "moment_muB": -0.0}, "emptiest_Cu_site_before_it_was_emptied": {"height_A": 0.72, "neighbours_A": {"Cu": [2.41, 2.41, 2.43, 2.43, 2.53, 2.53, 2.53, 2.53, 2.56, 2.56, 2.57, 2.86]}, "next_atom_beyond_those_A": 3.36, "Voronoi_volume_A3": 11.3}, "nearest_atom_to_that_site_now_A": 2.29, "Ti_to_that_A": 4.56, "over_the_lowest_form_eV": {"r²SCAN": 0.0}}, {"form": "B", "Ti": {"height_A": 2.97, "neighbours_A": {"Cu": [2.54, 2.56, 2.64, 2.67, 2.68, 2.68, 2.69, 2.69, 2.69, 2.71, 2.71, 2.76, 2.8]}, "next_atom_beyond_those_A": 3.64, "Voronoi_volume_A3": 13.2, "from_the_nearest_Cu_site_A": 0.05, "Bader_charge_e": 1.41, "moment_muB": -0.0}, "emptiest_Cu_site_before_it_was_emptied": {"height_A": 3.09, "neighbours_A": {"Cu": [2.41, 2.48, 2.48, 2.48, 2.49, 2.49, 2.49, 2.52, 2.52, 2.53, 2.53]}, "next_atom_beyond_those_A": 3.35, "Voronoi_volume_A3": 11.5}, "nearest_atom_to_that_site_now_A": 2.28, "Ti_to_that_A": 4.44, "over_the_lowest_form_eV": {"r²SCAN": 0.05}}, {"form": "C", "Ti": {"height_A": 2.96, "neighbours_A": {"Cu": [2.63, 2.66, 2.66, 2.67, 2.68, 2.71, 2.72, 2.72, 2.74, 2.77, 2.78, 2.81]}, "next_atom_beyond_those_A": 3.47, "Voronoi_volume_A3": 15.3, "from_the_nearest_Cu_site_A": 0.19, "Bader_charge_e": 1.43, "moment_muB": 0.19}, "emptiest_Cu_site_before_it_was_emptied": {"height_A": 3.0, "neighbours_A": {"Cu": [2.53, 2.53, 2.59, 2.59, 2.62, 2.64, 2.64, 2.65, 2.65, 2.65, 2.65, 2.73, 2.86]}, "next_atom_beyond_those_A": 3.64, "Voronoi_volume_A3": 12.6}, "nearest_atom_to_that_site_now_A": 2.34, "Ti_to_that_A": 2.34, "over_the_lowest_form_eV": {"r²SCAN": 0.3}}, {"form": "D", "Ti": {"height_A": 1.98, "neighbours_A": {"Cu": [2.48, 2.51, 2.51, 2.53, 2.57, 2.58, 2.62, 2.63, 2.67, 2.68, 2.77]}, "next_atom_beyond_those_A": 3.35, "Voronoi_volume_A3": 13.3, "from_the_nearest_Cu_site_A": 0.11, "Bader_charge_e": 1.38, "moment_muB": -0.0}, "emptiest_Cu_site_before_it_was_emptied": {"height_A": 0.96, "neighbours_A": {"Cu": [2.41, 2.41, 2.47, 2.47, 2.49, 2.49, 2.53, 2.53, 2.59, 2.59, 2.7, 2.7]}, "next_atom_beyond_those_A": 3.22, "Voronoi_volume_A3": 11.4}, "nearest_atom_to_that_site_now_A": 2.3, "Ti_to_that_A": 2.5, "over_the_lowest_form_eV": {"r²SCAN": 0.55}}, {"form": "E", "Ti": {"height_A": 1.0, "neighbours_A": {"Cu": [2.46, 2.46, 2.54, 2.54, 2.56, 2.56, 2.57, 2.57, 2.63, 2.63, 2.8, 2.81, 2.94]}, "next_atom_beyond_those_A": 3.66, "Voronoi_volume_A3": 12.1, "from_the_nearest_Cu_site_A": 0.21, "Bader_charge_e": 1.38, "moment_muB": 0.0}, "emptiest_Cu_site_before_it_was_emptied": {"height_A": 4.17, "neighbours_A": {"Cu": [2.45, 2.45, 2.48, 2.48, 2.52, 2.52, 2.53, 2.53, 2.53, 2.53, 2.68, 2.73]}, "next_atom_beyond_those_A": 3.32, "Voronoi_volume_A3": 11.4}, "nearest_atom_to_that_site_now_A": 2.33, "Ti_to_that_A": 3.46, "over_the_lowest_form_eV": {"r²SCAN": 0.68}}, {"form": "F", "Ti": {"height_A": 1.06, "neighbours_A": {"Cu": [2.45, 2.48, 2.49, 2.52, 2.53, 2.57, 2.59, 2.62, 2.64, 2.88, 2.88, 2.9]}, "next_atom_beyond_those_A": 3.31, "Voronoi_volume_A3": 13.3, "from_the_nearest_Cu_site_A": 0.3, "Bader_charge_e": 1.39, "moment_muB": -0.0}, "emptiest_Cu_site_before_it_was_emptied": {"height_A": 2.03, "neighbours_A": {"Cu": [2.45, 2.45, 2.49, 2.52, 2.52, 2.53, 2.53, 2.59, 2.59, 2.59, 2.59, 2.86]}, "next_atom_beyond_those_A": 3.38, "Voronoi_volume_A3": 11.7}, "nearest_atom_to_that_site_now_A": 2.32, "Ti_to_that_A": 2.32, "over_the_lowest_form_eV": {"r²SCAN": 0.7}}], "main_hops": [{"hop": 1, "between_forms": ["one that isn't listed", "one that isn't listed"], "atoms_that_move_A": [["Cu", 2.49]], "Cu_at_the_top": {"height_A": 0.7, "neighbours_A": {"Cu": [2.37, 2.38, 2.45, 2.47, 2.48, 2.5, 2.5], "Ti": [2.62]}, "next_atom_beyond_those_A": 3.29, "Voronoi_volume_A3": 14.2, "Bader_charge_e": -0.1, "moment_muB": 0.02}, "top_over_the_lowest_form_eV": {"r²SCAN": 0.61}}, {"hop": 2, "between_forms": ["one that isn't listed", "one that isn't listed"], "atoms_that_move_A": [["Cu", 2.45]], "Cu_at_the_top": {"height_A": 0.8, "neighbours_A": {"Cu": [2.34, 2.34, 2.49, 2.5, 2.51, 2.55, 2.56, 2.63]}, "next_atom_beyond_those_A": 3.26, "Voronoi_volume_A3": 14.4, "Bader_charge_e": 0.04, "moment_muB": 0.0}, "top_over_the_lowest_form_eV": {"r²SCAN": 0.62}}, {"hop": 3, "between_forms": ["C", "C"], "atoms_that_move_A": [["Ti", 2.15]], "Ti_at_the_top": {"height_A": 2.85, "neighbours_A": {"Cu": [2.5, 2.53, 2.59, 2.6, 2.85, 2.86, 2.94, 2.96, 2.97, 2.98]}, "next_atom_beyond_those_A": 3.27, "Voronoi_volume_A3": 16.9, "Bader_charge_e": 1.43, "moment_muB": 0.82}, "top_over_its_two_ends_eV": {"r²SCAN": [0.34, 0.34]}, "top_over_the_lowest_form_eV": {"r²SCAN": 0.63}}, {"hop": 4, "between_forms": ["one that isn't listed", "C"], "atoms_that_move_A": [["Cu", 2.69]], "Cu_at_the_top": {"height_A": 2.0, "neighbours_A": {"Cu": [2.37, 2.39, 2.4, 2.5, 2.6, 2.66, 2.68, 2.86]}, "next_atom_beyond_those_A": 3.08, "Voronoi_volume_A3": 14.9, "Bader_charge_e": -0.01, "moment_muB": 0.0}, "top_over_the_lowest_form_eV": {"r²SCAN": 0.66}}, {"hop": 5, "between_forms": ["D", "F"], "atoms_that_move_A": [["Ti", 2.23]], "Ti_at_the_top": {"height_A": 1.49, "neighbours_A": {"Cu": [2.4, 2.41, 2.46, 2.47, 2.51, 2.65, 2.72, 2.76, 2.98]}, "next_atom_beyond_those_A": 3.1, "Voronoi_volume_A3": 14.5, "Bader_charge_e": 1.39, "moment_muB": -0.0}, "top_over_its_two_ends_eV": {"r²SCAN": [0.46, 0.31]}, "top_over_the_lowest_form_eV": {"r²SCAN": 1.01}}, {"hop": 6, "between_forms": ["one that isn't listed", "E"], "atoms_that_move_A": [["Cu", 2.23]], "Cu_at_the_top": {"height_A": 3.68, "neighbours_A": {"Cu": [2.35, 2.36, 2.39, 2.39, 2.62, 2.71, 2.75, 2.93], "Ti": [2.65]}, "next_atom_beyond_those_A": 3.05, "Voronoi_volume_A3": 14.0, "Bader_charge_e": -0.04, "moment_muB": 0.0}, "top_over_the_lowest_form_eV": {"r²SCAN": 1.08}}, {"hop": 7, "between_forms": ["E", "F"], "atoms_that_move_A": [["Cu", 2.25]], "Cu_at_the_top": {"height_A": 3.17, "neighbours_A": {"Cu": [2.35, 2.37, 2.39, 2.41, 2.54, 2.69, 2.72], "Ti": [2.75]}, "next_atom_beyond_those_A": 3.0, "Voronoi_volume_A3": 14.0, "Bader_charge_e": -0.04, "moment_muB": 0.0}, "top_over_its_two_ends_eV": {"r²SCAN": [0.41, 0.38]}, "top_over_the_lowest_form_eV": {"r²SCAN": 1.09}}, {"hop": 8, "between_forms": ["one that isn't listed", "one that isn't listed"], "atoms_that_move_A": [["Cu", 2.37]], "Cu_at_the_top": {"height_A": 1.78, "neighbours_A": {"Cu": [2.33, 2.35, 2.35, 2.37, 2.51, 2.59, 2.75]}, "next_atom_beyond_those_A": 2.95, "Voronoi_volume_A3": 13.9, "Bader_charge_e": 0.08, "moment_muB": 0.0}, "top_over_the_lowest_form_eV": {"r²SCAN": 1.09}}], "lowest_route_along_[1-10]": {"hops_in_a_repeat": 6, "repeat_A": {"[1-10]": 2.53, "[55-2]": 0.0}, "highest_hop": 4, "migration_barrier_eV": {"r²SCAN": 0.66, "PBEsol": 0.71, "RPBE": 0.61}}, "lowest_route_along_[55-2]": {"hops_in_a_repeat": 44, "repeat_A": {"[1-10]": 5.06, "[55-2]": 13.14}, "highest_hop": 8, "migration_barrier_eV": {"r²SCAN": 1.09, "PBEsol": 1.08, "RPBE": 0.9}}}, {"defect": "Ti as an interstitial, or on a site beside an interstitial Cu atom", "searched": {"PET-MAD": {"starts": 194, "forms": 54, "paths": 620}, "r²SCAN": {"forms": 12, "paths": 4, "further_tops_looked_at": 24}}, "forms": [{"form": "A", "Ti": {"height_A": 0.97, "neighbours_A": {"Cu": [2.52, 2.54, 2.55, 2.58, 2.59, 2.59, 2.62, 2.64]}, "next_atom_beyond_those_A": 2.94, "Voronoi_volume_A3": 14.0, "from_the_nearest_Cu_site_A": 0.1, "Bader_charge_e": 1.42, "moment_muB": -0.0}, "Cu_atom_farthest_off_a_site": {"height_A": 0.2, "neighbours_A": {"Cu": [2.23, 2.23, 2.3, 2.33, 2.34, 2.4, 2.46, 2.58, 2.7, 2.8]}, "next_atom_beyond_those_A": 3.31, "Voronoi_volume_A3": 10.7, "from_the_nearest_Cu_site_A": 1.41}, "Ti_to_that_A": 3.71, "host_atoms_well_off_their_sites": 4, "over_the_lowest_form_eV": {"r²SCAN": 0.0}}, {"form": "B", "Ti": {"height_A": 1.95, "neighbours_A": {"Cu": [2.53, 2.53, 2.54, 2.56, 2.6, 2.65, 2.66, 2.67, 2.68, 2.72, 2.73, 2.87, 2.92]}, "next_atom_beyond_those_A": 3.42, "Voronoi_volume_A3": 12.9, "from_the_nearest_Cu_site_A": 0.12, "Bader_charge_e": 1.41, "moment_muB": -0.0}, "Cu_atom_farthest_off_a_site": {"height_A": 0.17, "neighbours_A": {"Cu": [2.23, 2.25, 2.3, 2.32, 2.32, 2.39, 2.43, 2.56, 2.61, 2.9]}, "next_atom_beyond_those_A": 3.37, "Voronoi_volume_A3": 10.7, "from_the_nearest_Cu_site_A": 1.43}, "Ti_to_that_A": 5.4, "host_atoms_well_off_their_sites": 3, "over_the_lowest_form_eV": {"r²SCAN": 0.08}}, {"form": "C", "Ti": {"height_A": 1.29, "neighbours_A": {"Cu": [2.41, 2.49, 2.5, 2.54, 2.55, 2.59, 2.6, 2.71, 2.72, 2.73, 2.79, 2.85]}, "next_atom_beyond_those_A": 3.39, "Voronoi_volume_A3": 12.8, "from_the_nearest_Cu_site_A": 0.48, "Bader_charge_e": 1.4, "moment_muB": -0.0}, "Cu_atom_farthest_off_a_site": {"height_A": 0.12, "neighbours_A": {"Cu": [2.22, 2.24, 2.29, 2.29, 2.47, 2.57, 2.66, 2.71, 2.72], "Ti": [2.41]}, "next_atom_beyond_those_A": 3.36, "Voronoi_volume_A3": 11.1, "from_the_nearest_Cu_site_A": 1.29}, "Ti_to_that_A": 2.41, "host_atoms_well_off_their_sites": 3, "over_the_lowest_form_eV": {"r²SCAN": 0.32}}, {"form": "D", "Ti": {"height_A": 2.3, "neighbours_A": {"Cu": [2.44, 2.49, 2.51, 2.53, 2.54, 2.54, 2.56, 2.59, 2.62, 2.68, 2.71, 2.9]}, "next_atom_beyond_those_A": 3.19, "Voronoi_volume_A3": 12.1, "from_the_nearest_Cu_site_A": 0.51, "Bader_charge_e": 1.38, "moment_muB": 0.0}, "Cu_atom_farthest_off_a_site": {"height_A": 0.2, "neighbours_A": {"Cu": [2.21, 2.23, 2.3, 2.31, 2.32, 2.42, 2.47, 2.61, 2.61, 2.76]}, "next_atom_beyond_those_A": 3.44, "Voronoi_volume_A3": 10.6, "from_the_nearest_Cu_site_A": 1.34}, "Ti_to_that_A": 4.22, "host_atoms_well_off_their_sites": 3, "over_the_lowest_form_eV": {"r²SCAN": 0.44}}, {"form": "E", "Ti": {"height_A": 0.41, "neighbours_A": {"Cu": [2.26, 2.34, 2.35, 2.57, 2.57, 2.74, 2.76, 2.76, 2.81, 2.81, 2.84]}, "next_atom_beyond_those_A": 3.0, "Voronoi_volume_A3": 12.5, "from_the_nearest_Cu_site_A": 0.76, "Bader_charge_e": 1.38, "moment_muB": 0.0}, "Cu_atom_farthest_off_a_site": {"height_A": 1.91, "neighbours_A": {"Cu": [2.21, 2.21, 2.31, 2.4, 2.4], "Ti": [2.26]}, "next_atom_beyond_those_A": 2.65, "Voronoi_volume_A3": 11.1, "from_the_nearest_Cu_site_A": 1.53}, "Ti_to_that_A": 2.26, "host_atoms_well_off_their_sites": 1, "over_the_lowest_form_eV": {"r²SCAN": 0.79}}], "main_hops": [{"hop": 1, "between_forms": ["E", "E"], "atoms_that_move_A": [["Ti", 2.53], ["Cu", 1.0], ["Cu", 0.99]], "Ti_at_the_top": {"height_A": 0.13, "neighbours_A": {"Cu": [2.29, 2.34, 2.34, 2.43, 2.43, 2.49, 2.5, 2.63, 2.73, 2.91, 2.93]}, "next_atom_beyond_those_A": 3.54, "Voronoi_volume_A3": 11.6, "Bader_charge_e": 1.29, "moment_muB": -0.0}, "top_over_its_two_ends_eV": {"r²SCAN": [0.36, 0.36]}, "top_over_the_lowest_form_eV": {"r²SCAN": 1.15}}, {"hop": 2, "between_forms": ["one that isn't listed", "one that isn't listed"], "atoms_that_move_A": [["Cu", 2.57], ["Ti", 2.36], ["Cu", 1.82], ["Cu", 1.17]], "Ti_at_the_top": {"height_A": 0.24, "neighbours_A": {"Cu": [2.36, 2.42, 2.43, 2.45, 2.47, 2.47, 2.53, 2.54, 2.66, 2.75, 2.87]}, "next_atom_beyond_those_A": 3.08, "Voronoi_volume_A3": 11.7, "Bader_charge_e": 1.34, "moment_muB": 0.0}, "top_over_the_lowest_form_eV": {"r²SCAN": 1.43}}, {"hop": 3, "between_forms": ["C", "D"], "atoms_that_move_A": [["Ti", 2.62], ["Cu", 2.16], ["Cu", 2.07], ["Cu", 1.42], ["Cu", 0.92], ["Cu", 0.88], ["Cu", 0.81]], "Ti_at_the_top": {"height_A": 2.16, "neighbours_A": {"Cu": [2.28, 2.32, 2.32, 2.47, 2.5, 2.54, 2.73, 2.83, 2.84, 2.86]}, "next_atom_beyond_those_A": 2.89, "Voronoi_volume_A3": 12.2, "Bader_charge_e": 1.34, "moment_muB": 0.0}, "top_over_its_two_ends_eV": {"r²SCAN": [1.11, 1.0]}, "top_over_the_lowest_form_eV": {"r²SCAN": 1.44}}], "lowest_route_along_[1-10]": {"hops_in_a_repeat": 1, "repeat_A": {"[1-10]": 2.53, "[55-2]": 0.0}, "highest_hop": 1, "migration_barrier_eV": {"r²SCAN": 1.15, "PBEsol": 1.13, "RPBE": 0.95}}, "lowest_route_along_[55-2]": {"hops_in_a_repeat": 14, "repeat_A": {"[1-10]": 5.06, "[55-2]": 13.14}, "highest_hop": 3, "migration_barrier_eV": {"r²SCAN": 1.44, "PBEsol": 1.46, "RPBE": 1.21}}}], "result": {"in the perfect crystal": {"carried_in_r²SCAN_by": "Ti in place of Cu, with one Cu vacancy", "activation_energy_eV": {"r²SCAN": 1.87, "PBEsol": 1.97, "RPBE": 1.62}}, "along [1-10]": {"carried_in_r²SCAN_by": "Ti in place of Cu, with one Cu vacancy", "activation_energy_eV": {"r²SCAN": 1.52, "PBEsol": 1.65, "RPBE": 1.35}}, "along [55-2]": {"carried_in_r²SCAN_by": "Ti in place of Cu, with one Cu vacancy", "activation_energy_eV": {"r²SCAN": 1.95, "PBEsol": 2.03, "RPBE": 1.64}}, "segregation_energy_eV_negative_if_bound": {"r²SCAN": -0.4, "PBEsol": -0.4, "RPBE": -0.31}, "easiest_top_over_the_lowest_state_in_the_perfect_crystal_eV": {"r²SCAN": 1.11, "PBEsol": 1.26, "RPBE": 1.05}, "easiest_direction_less_the_perfect_crystal_eV": {"r²SCAN": -0.35, "PBEsol": -0.32, "RPBE": -0.26}, "agreement": "The methods agree on the sign. In r²SCAN, PBEsol and RPBE the activation energy is lower along the boundary. They span 0.09 eV, or 26% of the largest.", "with_the_segregation_energy_counted": {"about": "That difference plus the segregation energy is the change in the activation energy of the flux of Ti, while it's dilute and in equilibrium with the perfect crystal. A strongly bound one soon fills its sites, and then gains less.", "easiest_direction_less_the_perfect_crystal_eV": {"r²SCAN": -0.76, "PBEsol": -0.72, "RPBE": -0.57}, "agreement": "The methods agree on the sign. In r²SCAN, PBEsol and RPBE that flux has a lower activation energy along the boundary. They span 0.19 eV, or 25% of the largest."}, "log10_rates": {"about": "The common logarithm of (kT/h) exp(−E/kT), per second, with that activation energy as E. The prefactor is assumed, and entropies and correlation are left out, so it may be off by a few powers of ten.", "at_100_C": {"easiest direction": {"r²SCAN": -7.6, "PBEsol": -9.4, "RPBE": -5.3, "spread": 4.1}, "perfect crystal": {"r²SCAN": -12.4, "PBEsol": -13.7, "RPBE": -9.0, "spread": 4.7}}, "at_400_C": {"easiest direction": {"r²SCAN": 1.8, "PBEsol": 0.8, "RPBE": 3.0, "spread": 2.2}, "perfect crystal": {"r²SCAN": -0.9, "PBEsol": -1.6, "RPBE": 1.0, "spread": 2.6}}}}, "structures": {"of": "Ti in place of Cu, with one Cu vacancy, at the boundary, relaxed in r²SCAN", "cell_A": [[7.5851, 0.0, 0.0], [0.0, 13.1378, 0.0], [0.0, 0.0, 24.9664]], "boundary_at_z_A": 12.48, "symbols": "Cu Cu Cu Cu Cu Cu Cu Cu Cu Cu Cu Cu Cu Cu Cu Cu Cu Cu Cu Cu Cu Cu Cu Cu Cu Cu Cu Cu Cu Cu Cu Cu Cu Cu Cu Cu Cu Cu Cu Cu Cu Cu Cu Cu Cu Cu Cu Cu Cu Cu Cu Cu Cu Cu Cu Cu Cu Cu Cu Cu Cu Cu Cu Cu Cu Cu Cu Cu Cu Cu Cu Cu Cu Cu Cu Cu Cu Cu Cu Cu Cu Cu Cu Cu Cu Cu Cu Cu Cu Cu Cu Cu Cu Cu Cu Cu Cu Cu Cu Cu Cu Cu Cu Cu Cu Cu Cu Cu Cu Cu Cu Cu Cu Cu Cu Cu Cu Cu Cu Cu Cu Cu Cu Cu Cu Cu Cu Cu Cu Cu Cu Cu Cu Cu Cu Cu Cu Cu Cu Cu Cu Cu Cu Cu Cu Cu Cu Cu Cu Cu Cu Cu Cu Cu Cu Cu Cu Cu Cu Cu Cu Cu Cu Cu Cu Cu Cu Cu Cu Cu Cu Cu Cu Cu Cu Cu Cu Cu Cu Cu Cu Cu Cu Cu Cu Cu Cu Cu Cu Cu Cu Cu Cu Cu Cu Cu Cu Cu Cu Cu Cu Cu Cu Cu Cu Cu Cu Cu Cu Cu Cu Cu Cu Cu Ti", "lowest_form_A": [[0.0, 7.56, 0.28], [1.26, 2.94, 0.72], [0.0, 10.71, 0.96], [1.26, 5.5, 1.0], [1.26, 12.79, 1.4], [1.26, 6.22, 23.57], [1.26, 12.07, 23.96], [0.0, 4.14, 24.01], [1.26, 9.51, 24.25], [0.0, 0.99, 24.68], [2.53, 7.56, 0.28], [3.79, 2.94, 0.72], [2.53, 10.71, 0.96], [3.79, 5.5, 1.0], [3.79, 12.79, 1.4], [3.79, 6.22, 23.57], [3.79, 12.07, 23.96], [2.53, 4.14, 24.01], [3.79, 9.51, 24.25], [2.53, 0.99, 24.68], [5.06, 7.56, 0.28], [6.32, 2.94, 0.72], [5.06, 10.71, 0.96], [6.32, 5.5, 1.0], [6.32, 12.79, 1.4], [6.32, 6.22, 23.57], [6.32, 12.07, 23.96], [5.06, 4.14, 24.01], [6.32, 9.51, 24.25], [5.06, 0.99, 24.68], [1.26, 8.71, 2.04], [0.0, 1.58, 2.29], [-0.0, 4.08, 2.63], [-0.0, 6.67, 3.02], [1.26, 10.95, 3.08], [1.27, 0.11, 3.81], [-0.0, 9.13, 4.19], [1.26, 2.52, 4.23], [1.26, 4.97, 4.6], [0.0, 11.59, 5.16], [1.26, 7.32, 5.26], [0.0, 0.86, 5.81], [1.26, 9.83, 6.28], [-0.01, 3.26, 6.23], [-0.01, 5.65, 6.67], [1.27, 12.32, 7.24], [-0.01, 8.05, 7.35], [1.27, 1.56, 7.86], [1.25, 4.0, 8.23], [-0.01, 10.51, 8.37], [1.25, 6.39, 8.68], [1.25, 8.67, 9.45], [0.01, 2.48, 9.83], [0.02, 4.92, 10.22], [1.26, 10.87, 10.56], [1.25, 6.83, 11.12], [1.27, 1.2, 11.54], [-0.02, 8.87, 11.61], [-0.0, 12.2, 12.22], [0.01, 5.42, 12.74], [1.25, 10.19, 13.18], [0.02, 2.62, 13.42], [1.25, 7.53, 13.54], [1.25, 0.48, 13.87], [1.25, 4.56, 14.65], [-0.02, 11.6, 14.73], [-0.01, 9.08, 15.09], [-0.02, 6.54, 15.58], [1.25, 2.25, 15.57], [1.25, 13.06, 16.27], [-0.02, 4.03, 16.74], [1.25, 10.65, 16.68], [1.25, 8.23, 17.1], [-0.01, 1.55, 17.64], [1.26, 5.85, 17.75], [-0.01, 12.27, 18.28], [1.25, 3.28, 18.78], [-0.01, 9.9, 18.71], [-0.0, 7.51, 19.16], [1.25, 0.78, 19.72], [-0.0, 5.07, 19.81], [1.26, 11.56, 20.35], [1.26, 9.13, 20.72], [-0.0, 2.57, 20.82], [1.27, 6.71, 21.15], [1.26, 4.41, 21.88], [-0.0, 0.12, 21.96], [-0.0, 10.66, 22.33], [0.0, 8.17, 22.67], [1.26, 2.16, 22.95], [3.79, 8.71, 2.04], [2.53, 1.58, 2.29], [2.53, 4.08, 2.63], [2.52, 6.67, 3.02], [3.79, 10.95, 3.08], [3.8, 0.11, 3.81], [2.53, 9.13, 4.19], [3.79, 2.52, 4.23], [3.79, 4.97, 4.6], [2.53, 11.59, 5.15], [3.78, 7.33, 5.27], [2.53, 0.87, 5.81], [3.79, 9.84, 6.29], [2.53, 3.27, 6.22], [2.52, 5.65, 6.67], [3.79, 12.32, 7.24], [2.51, 8.06, 7.36], [3.79, 1.54, 7.86], [3.77, 3.98, 8.24], [2.51, 10.54, 8.38], [3.76, 6.39, 8.68], [3.78, 8.68, 9.46], [2.56, 12.96, 9.52], [2.51, 2.42, 9.81], [2.46, 4.88, 10.22], [3.78, 10.9, 10.55], [3.76, 6.8, 11.12], [3.78, 1.09, 11.47], [2.52, 8.86, 11.62], [3.78, 3.56, 11.68], [2.5, 12.21, 12.19], [2.49, 5.41, 12.74], [3.78, 10.21, 13.17], [2.48, 2.63, 13.43], [3.78, 7.53, 13.54], [3.77, 0.47, 13.85], [3.77, 4.54, 14.63], [2.51, 11.61, 14.72], [2.52, 9.08, 15.09], [2.52, 6.54, 15.59], [3.77, 2.24, 15.58], [3.77, 13.06, 16.27], [2.52, 4.03, 16.74], [3.78, 10.65, 16.68], [3.78, 8.23, 17.1], [2.51, 1.54, 17.64], [3.79, 5.85, 17.75], [2.52, 12.27, 18.28], [3.79, 3.28, 18.77], [2.52, 9.9, 18.71], [2.53, 7.51, 19.16], [3.78, 0.78, 19.72], [2.53, 5.08, 19.81], [3.79, 11.56, 20.35], [3.79, 9.13, 20.72], [2.52, 2.57, 20.82], [3.8, 6.71, 21.15], [3.79, 4.41, 21.88], [2.52, 0.12, 21.96], [2.53, 10.66, 22.33], [2.53, 8.17, 22.68], [3.79, 2.16, 22.95], [6.32, 8.71, 2.04], [5.06, 1.58, 2.28], [5.06, 4.08, 2.63], [5.05, 6.67, 3.02], [6.32, 10.96, 3.08], [6.33, 0.11, 3.81], [5.05, 9.13, 4.19], [6.32, 2.52, 4.23], [6.31, 4.97, 4.61], [5.05, 11.58, 5.15], [6.31, 7.32, 5.26], [5.06, 0.86, 5.8], [6.31, 9.83, 6.27], [5.04, 3.26, 6.23], [5.04, 5.65, 6.68], [6.31, 12.32, 7.24], [5.04, 8.06, 7.37], [6.31, 1.56, 7.85], [6.32, 4.0, 8.24], [5.05, 10.53, 8.38], [6.31, 6.4, 8.68], [6.3, 8.67, 9.46], [5.04, 12.95, 9.51], [5.06, 2.42, 9.8], [5.04, 4.93, 10.16], [6.3, 10.87, 10.56], [6.31, 6.82, 11.12], [6.32, 1.12, 11.51], [5.03, 8.85, 11.62], [6.3, 3.58, 11.69], [5.05, 12.2, 12.21], [5.04, 5.46, 12.76], [6.3, 10.2, 13.18], [5.04, 2.58, 13.48], [6.31, 7.54, 13.54], [6.32, 0.47, 13.88], [6.31, 4.53, 14.62], [5.04, 11.61, 14.72], [5.04, 9.08, 15.09], [5.05, 6.53, 15.57], [6.31, 2.24, 15.57], [6.3, 13.06, 16.27], [5.04, 4.03, 16.72], [6.3, 10.65, 16.68], [6.31, 8.23, 17.1], [5.04, 1.54, 17.64], [6.31, 5.85, 17.75], [5.04, 12.27, 18.27], [6.31, 3.28, 18.77], [5.05, 9.9, 18.71], [5.05, 7.51, 19.16], [6.31, 0.78, 19.72], [5.06, 5.08, 19.81], [6.32, 11.56, 20.36], [6.32, 9.13, 20.72], [5.05, 2.57, 20.82], [6.32, 6.71, 21.15], [6.32, 4.41, 21.88], [5.05, 0.12, 21.96], [5.06, 10.66, 22.33], [5.06, 8.17, 22.68], [6.32, 2.16, 22.95], [0.01, 12.98, 9.54]], "top_of_the_easiest_route_A": [[0.0, 7.56, 0.28], [1.26, 2.94, 0.72], [0.0, 10.71, 0.96], [1.26, 5.5, 1.0], [1.26, 12.79, 1.4], [1.26, 6.22, 23.57], [1.26, 12.07, 23.96], [0.0, 4.14, 24.01], [1.26, 9.51, 24.25], [0.0, 0.99, 24.68], [2.53, 7.56, 0.28], [3.79, 2.94, 0.72], [2.53, 10.71, 0.96], [3.79, 5.5, 1.0], [3.79, 12.79, 1.4], [3.79, 6.22, 23.57], [3.79, 12.07, 23.96], [2.53, 4.14, 24.01], [3.79, 9.51, 24.25], [2.53, 0.99, 24.68], [5.06, 7.56, 0.28], [6.32, 2.94, 0.72], [5.06, 10.71, 0.96], [6.32, 5.5, 1.0], [6.32, 12.79, 1.4], [6.32, 6.22, 23.57], [6.32, 12.07, 23.96], [5.06, 4.14, 24.01], [6.32, 9.51, 24.25], [5.06, 0.99, 24.68], [1.26, 8.7, 2.04], [0.01, 1.58, 2.28], [-0.0, 4.08, 2.63], [-0.01, 6.67, 3.02], [1.28, 10.95, 3.07], [1.29, 0.1, 3.8], [0.0, 9.12, 4.18], [1.26, 2.52, 4.22], [1.25, 4.97, 4.6], [0.02, 11.57, 5.12], [1.26, 7.33, 5.27], [0.01, 0.87, 5.78], [1.27, 9.84, 6.28], [-0.03, 3.27, 6.21], [-0.02, 5.65, 6.67], [1.31, 12.32, 7.16], [-0.01, 8.06, 7.37], [1.27, 1.61, 7.76], [1.22, 4.02, 8.21], [0.03, 10.54, 8.4], [1.25, 6.4, 8.68], [1.26, 8.66, 9.47], [-0.02, 2.45, 9.8], [-0.05, 4.94, 10.16], [1.29, 10.78, 10.64], [1.24, 6.8, 11.13], [1.32, 1.22, 11.66], [-0.03, 8.83, 11.65], [1.22, 3.62, 11.72], [-0.0, 12.22, 12.25], [-0.05, 5.46, 12.78], [1.23, 10.17, 13.22], [-0.04, 2.64, 13.54], [1.24, 7.52, 13.56], [1.23, 0.5, 13.95], [1.22, 4.61, 14.69], [-0.04, 11.63, 14.74], [-0.03, 9.09, 15.11], [-0.03, 6.59, 15.62], [1.22, 2.26, 15.65], [1.23, 13.07, 16.31], [-0.03, 4.05, 16.78], [1.24, 10.66, 16.69], [1.25, 8.26, 17.12], [-0.03, 1.54, 17.68], [1.25, 5.88, 17.77], [-0.03, 12.28, 18.29], [1.25, 3.29, 18.8], [-0.02, 9.91, 18.72], [-0.01, 7.53, 19.18], [1.25, 0.78, 19.75], [-0.01, 5.09, 19.81], [1.25, 11.57, 20.36], [1.26, 9.14, 20.73], [-0.01, 2.57, 20.84], [1.26, 6.72, 21.15], [1.26, 4.42, 21.88], [-0.01, 0.12, 21.98], [-0.0, 10.67, 22.33], [0.0, 8.17, 22.68], [1.26, 2.16, 22.95], [3.79, 8.7, 2.04], [2.54, 1.58, 2.28], [2.52, 4.08, 2.63], [2.52, 6.67, 3.02], [3.8, 10.95, 3.07], [3.82, 0.1, 3.8], [2.53, 9.13, 4.2], [3.8, 2.52, 4.22], [3.78, 4.97, 4.6], [2.56, 11.58, 5.13], [3.79, 7.32, 5.27], [2.57, 0.86, 5.79], [3.8, 9.84, 6.3], [2.52, 3.27, 6.2], [2.51, 5.65, 6.68], [3.83, 12.29, 7.23], [2.52, 8.06, 7.36], [3.78, 1.49, 7.89], [3.76, 3.96, 8.23], [2.51, 10.56, 8.4], [3.77, 6.4, 8.68], [3.78, 8.69, 9.46], [3.35, 13.49, 10.48], [2.43, 2.44, 9.77], [2.51, 4.92, 10.17], [3.8, 10.93, 10.53], [3.78, 6.81, 11.11], [2.52, 8.83, 11.66], [3.73, 3.39, 11.66], [2.46, 12.17, 12.28], [2.52, 5.43, 12.77], [3.76, 10.21, 13.19], [2.47, 2.71, 13.59], [3.78, 7.52, 13.55], [3.74, 0.56, 13.75], [3.76, 4.62, 14.71], [2.5, 11.64, 14.73], [2.51, 9.09, 15.1], [2.5, 6.58, 15.62], [3.76, 2.26, 15.62], [3.76, 13.09, 16.24], [2.5, 4.05, 16.78], [3.77, 10.68, 16.68], [3.78, 8.27, 17.12], [2.51, 1.55, 17.68], [3.78, 5.88, 17.77], [2.51, 12.28, 18.28], [3.78, 3.29, 18.8], [2.52, 9.91, 18.72], [2.52, 7.53, 19.17], [3.78, 0.78, 19.75], [2.52, 5.09, 19.81], [3.78, 11.57, 20.36], [3.79, 9.14, 20.73], [2.52, 2.57, 20.84], [3.79, 6.72, 21.15], [3.79, 4.42, 21.88], [2.52, 0.12, 21.98], [2.52, 10.67, 22.33], [2.53, 8.17, 22.68], [3.79, 2.16, 22.95], [6.32, 8.7, 2.04], [5.07, 1.58, 2.28], [5.05, 4.08, 2.63], [5.05, 6.68, 3.02], [6.33, 10.95, 3.07], [6.34, 0.1, 3.81], [5.06, 9.12, 4.19], [6.32, 2.52, 4.22], [6.31, 4.96, 4.6], [5.08, 11.58, 5.14], [6.31, 7.32, 5.26], [5.08, 0.85, 5.81], [6.33, 9.83, 6.27], [5.03, 3.24, 6.23], [5.04, 5.64, 6.67], [6.39, 12.29, 7.2], [5.05, 8.06, 7.36], [6.34, 1.53, 7.86], [6.28, 3.98, 8.23], [5.08, 10.51, 8.37], [6.29, 6.4, 8.68], [6.32, 8.68, 9.47], [5.35, 12.86, 9.37], [5.0, 2.33, 9.81], [5.01, 4.87, 10.18], [6.36, 10.9, 10.57], [6.27, 6.81, 11.12], [6.32, 1.04, 11.42], [5.03, 8.88, 11.62], [6.28, 3.51, 11.68], [5.01, 12.24, 12.18], [5.01, 5.4, 12.75], [6.29, 10.22, 13.19], [5.03, 2.7, 13.57], [6.28, 7.54, 13.55], [6.27, 0.51, 13.85], [6.29, 4.61, 14.7], [5.01, 11.66, 14.69], [5.03, 9.11, 15.09], [5.04, 6.59, 15.62], [6.29, 2.26, 15.63], [6.29, 13.08, 16.27], [5.03, 4.04, 16.78], [6.29, 10.68, 16.68], [6.3, 8.27, 17.12], [5.03, 1.55, 17.67], [6.3, 5.88, 17.77], [5.03, 12.29, 18.27], [6.3, 3.29, 18.8], [5.04, 9.92, 18.72], [5.04, 7.53, 19.18], [6.3, 0.78, 19.75], [5.05, 5.09, 19.81], [6.31, 11.57, 20.36], [6.32, 9.14, 20.73], [5.05, 2.57, 20.84], [6.32, 6.72, 21.15], [6.32, 4.42, 21.88], [5.05, 0.12, 21.98], [5.05, 10.67, 22.33], [5.06, 8.17, 22.68], [6.32, 2.16, 22.95], [0.45, 12.98, 9.57]]}, "notes_on_the_results": {"doubts": ["For Ti as an interstitial, or on a site beside an interstitial Cu atom, at the boundary: in this narrow cell it can travel through its periodic image, by a closed row of displaced atoms or by leaving a part of itself behind, which is no lone defect's route. Such forms, and the hops whose proposed paths do so, were set aside. ", "For Ti as an interstitial, or on a site beside an interstitial Cu atom, at the boundary: its highest hop along [55-2] moves 7 atoms at once, by 10.9 Å in all, in a cell only 7.6 Å wide, so its barrier may depend on that width."]}, "run_times": ["search for forms and paths on the learned potential PET-MAD, 23 runs (107 to 217 atoms): 2 to 4,569 s each on 8 vCPUs (AMD EPYC, AMD EPYC 9755, Intel Xeon).", "search for forms and paths on the learned potential PET-MAD, 3 runs (215 to 217 atoms): 2,672 to 8,156 s each on 16 vCPUs (AMD EPYC, AMD EPYC 9755).", "force constants on the learned potential PET-MAD, from which DFT's optimiser starts, 53 runs (215 to 217 atoms): 66 to 259 s each on 8 vCPUs (AMD EPYC, AMD EPYC 9755, Intel Xeon).", "r²SCAN relaxations of forms, paths and saddles in the DFT code, 59 runs (215 to 217 atoms): 22 to 223 s each on one H100.", "r²SCAN single point, with a search for lower electronic states, in the DFT code, 29 runs (107 to 217 atoms): 27 to 69 s each on one H100.", "PBEsol stresses of the perfect crystal, for its lattice, in the DFT code (1 atoms): 4 s on 16 vCPUs (AMD EPYC).", "PBEsol single point, with a search for lower electronic states, in the DFT code, 15 runs (107 to 217 atoms): 21 to 41 s each on one H100.", "RPBE stresses of the perfect crystal, for its lattice, in the DFT code (1 atoms): 5 s on 16 vCPUs (AMD EPYC).", "RPBE single point, with a search for lower electronic states, in the DFT code, 15 runs (107 to 217 atoms): 21 to 47 s each on one H100.", "r²SCAN single point, with a search for lower electronic states, in the DFT code (216 atoms): 52 s on one H200.", "PBEsol single point, with a search for lower electronic states, in the DFT code (216 atoms): 29 s on one H200.", "RPBE single point, with a search for lower electronic states, in the DFT code (216 atoms): 28 s on one H200.", "r²SCAN relaxations of forms, paths and saddles in the DFT code, 12 runs (107 to 108 atoms): 187 to 1,778 s each on 8 vCPUs (AMD EPYC, AMD EPYC 9755).", "r²SCAN single point, with a search for lower electronic states, in the DFT code, 2 runs (108 atoms): 371 to 647 s each on 16 vCPUs (AMD EPYC, Intel Xeon 6975P-C).", "PBEsol single point, with a search for lower electronic states, in the DFT code (108 atoms): 311 s on 8 vCPUs (AMD EPYC).", "RPBE single point, with a search for lower electronic states, in the DFT code (108 atoms): 339 s on 8 vCPUs (AMD EPYC)."]}